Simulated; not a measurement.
{"formula": "LaPdIn", "space_group": "P-62m", "property": "Bader charges", "method": {"name": "r²SCAN, with Bader's analysis of the density", "program": "our DFT code", "known_error": "In our tests on over 100 crystals, our DFT code's and VASP's mean charges of an element differed by 0.01 e in the median, and by about 0.3 e at most, in perchlorates, where our DFT code's match a calculation with all the electrons."}, "notes": ["Sites are numbered by element in the order of the structure's list, and are given only where an element's atoms differ by 0.05 e or more.", "A Bader charge is not an oxidation state: in a salt it's usually smaller, and in an alloy it also counts how the atoms share the space.", "Our own script averages the atoms' charges, and gives any maximum of the density on a bond between two like atoms of a non-metal or metalloid to those atoms.", "Electrons between the atoms, as in an electride, count as an atom's unless the density has a maximum there."], "values": {"mean_charges_e": {"La": 1.44, "Pd": -1.23, "In": -0.2}, "charges_of_unlike_sites_e": {"Pd1": -1.09, "Pd2": -1.3}, "mean_basin_volumes_Å3": {"La": 22.9, "Pd": 25.2, "In": 24.6}}, "structure": {"cell": {"a": 7.791, "c": 4.146}, "sites": [["La", "3f", 0.4146, 0, 0], ["Pd", "1a", 0, 0, 0], ["Pd", "2d", "1/3", "2/3", 0.5], ["In", "3g", 0.7551, 0, 0.5]], "relaxed_in": "r²SCAN", "starting_structure": "a calculated one from the Open Quantum Materials Database"}, "ground_state": {"method": "r²SCAN", "program": "our DFT code", "energy_above_hull_meV_per_atom": 0, "magnetic_order": "none"}, "run_times": {"this_property": ["Our DFT code, r²SCAN single point with Bader charges (9 atoms, 588 k-points): 22 s on 4 vCPUs (AMD EPYC)."]}}